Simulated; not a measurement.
{"material": "amorphous Hf₅₉Zr₄₁ oxide", "nominal_atomic_percent": {"Hf": 19.67, "O": 66.67, "Zr": 13.67}, "how_its_cells_were_made": "The learned potential PET-MAD-S 1.6 cooled 6 melts of about 102 atoms (starting temperature 3900 to 4400 K) at 86 to 97 K/ps, with its pressure corrected to DFT's, to 45% of their starting temperature, and then to 300 K in a few ps. VASP, in r²SCAN+rVV10 without spin, then relaxed each glass's atoms and volume at 0 K. Springs kept the hot anions from pairing. So fast a quench leaves more disorder than a real glass has, and the composition may really crystallise or unmix.", "cell": "Number 5 of 6. One cell's values scatter about the glass's.", "atoms_in_the_cell": {"Hf": 20, "O": 68, "Zr": 14}, "structure": {"method": "A learned potential's quench, last relaxed in r²SCAN+rVV10 by our DFT code.", "cubic_cell_side_angstrom": 10.814, "positions_angstrom": {"Hf": [[1.09, 7.46, 4.6], [10.47, 3.7, 10.26], [6.01, 2.21, 6.89], [10.78, 7.26, 1.57], [8.41, 4.26, 7.57], [2.85, 4.4, 10.56], [3.19, 2.17, 2.58], [4.72, 7.69, 5.05], [7.18, 9.62, 6.09], [3.94, 1.0, 10.23], [7.67, 1.23, 0.81], [4.12, 6.54, 8.05], [8.79, 1.22, 8.54], [9.19, 9.82, 3.24], [4.17, 10.39, 7.46], [6.15, 4.06, 10.08], [1.08, 1.58, 8.27], [8.54, 6.73, 4.79], [6.76, 6.94, 2.07], [8.47, 6.29, 10.12]], "O": [[10.29, 6.3, 3.8], [0.51, 7.21, 6.52], [4.89, 1.37, 8.41], [8.23, 2.11, 6.67], [10.29, 7.35, 10.38], [4.21, 3.96, 3.5], [3.69, 6.08, 0.85], [6.74, 3.01, 0.94], [10.35, 0.55, 3.89], [4.0, 8.33, 6.84], [4.41, 4.82, 9.21], [9.26, 8.63, 5.25], [4.91, 1.25, 2.7], [7.5, 5.3, 3.51], [4.17, 9.74, 9.72], [5.26, 6.42, 3.38], [8.82, 6.37, 1.38], [5.48, 9.32, 4.2], [2.44, 1.01, 0.88], [0.11, 0.59, 6.67], [6.6, 5.59, 0.61], [1.83, 2.73, 4.06], [0.3, 8.68, 3.04], [10.53, 0.3, 9.18], [5.79, 8.41, 1.07], [8.96, 5.5, 6.21], [4.44, 3.1, 5.99], [7.95, 10.77, 4.61], [5.81, 0.34, 6.2], [6.14, 9.49, 7.91], [1.67, 2.61, 6.66], [2.62, 7.3, 9.21], [6.61, 4.22, 6.62], [3.61, 9.5, 1.64], [2.59, 0.42, 8.71], [2.34, 0.36, 3.32], [9.28, 1.94, 10.65], [8.68, 10.16, 7.4], [1.06, 5.28, 10.3], [10.35, 3.99, 1.57], [10.04, 2.88, 8.36], [1.61, 8.36, 0.7], [1.36, 6.14, 2.3], [1.17, 9.42, 5.3], [5.17, 7.45, 9.49], [2.3, 5.36, 7.61], [7.12, 2.67, 8.83], [6.78, 7.59, 5.67], [8.56, 4.31, 10.62], [7.96, 10.72, 9.93], [0.18, 8.66, 8.53], [1.89, 5.33, 4.6], [1.58, 2.85, 9.8], [10.14, 9.79, 1.14], [5.73, 0.33, 0.27], [3.08, 0.29, 6.03], [4.45, 5.79, 5.99], [7.97, 8.22, 9.92], [9.9, 3.5, 4.39], [4.32, 2.92, 0.02], [9.84, 5.41, 8.76], [8.46, 2.17, 2.5], [7.56, 10.45, 2.06], [3.02, 7.52, 3.95], [2.38, 3.9, 1.72], [8.06, 8.05, 3.1], [7.19, 5.39, 8.79], [6.75, 2.69, 4.56]], "Zr": [[8.66, 1.9, 4.55], [9.73, 9.41, 10.02], [10.55, 9.37, 6.7], [0.53, 4.27, 3.34], [6.26, 9.34, 9.86], [1.64, 10.12, 1.78], [1.45, 0.86, 5.11], [2.75, 4.15, 6.04], [3.63, 8.05, 0.08], [0.76, 6.65, 8.56], [5.82, 4.41, 4.74], [8.27, 4.11, 1.85], [3.32, 5.69, 2.8], [5.44, 10.22, 2.42]]}}, "density": {"method": "The volume that VASP's r²SCAN+rVV10 gave after the learned potential's quench.", "known_error": "It was 4% from the measured density (root mean square) in 45 oxide glasses and dense films.", "g_per_cm3": 7.79}, "thermal_conductivity": {"method": "Calculated by the harmonic theory of Allen and Feldman, in r²SCAN+rVV10 without spin, by our plane-wave PAW DFT code. That relaxed the cell's atoms again at its volume, to 0.003 eV/Å, and found its force constants by perturbation theory, at 500 eV and Γ. They were interpolated to 4×4×4 wavevectors, with the long-ranged forces of the Born charges. A mode's diffusivity sums its couplings to the others by the heat flux, and we gave that sum's delta function a Gaussian's standard deviation of 1.1 meV, which is four spacings of the lower half of the modes. The modes have Bose–Einstein statistics, and the structure is frozen at every temperature. Anharmonicity, the long free paths of sound waves, any electrons' heat and a film's interfaces are left out.", "known_error": "It usually reads low, and it failed its check on films. For about 55 bulk oxide glasses at room temperature, it gave a median 0.8 of the measured value, and 0.65 to 1.1 for eight in ten. About a quarter of those were measured as diffusivities, which we multiplied by our own heat capacities. For 19 oxide and nitride films the median was 0.8 too, but that range was 0.5 to 1.6, and it predicted the changes between one laboratory's films no better than assuming none. In–Zn and In–Ga–Zn oxides read 0.45 to 0.75, and no oxide of Hf or Zr could be checked. Other temperatures are nearly unchecked, and the cold values can be much lower still, as Si₃N₄'s was at 100 K.", "at_300_k_w_per_m_k": 0.895, "along_x_y_and_z_at_300_k_w_per_m_k": [0.899, 0.928, 0.858], "by_temperature_w_per_m_k": {"100 K": 0.424, "150 K": 0.599, "200 K": 0.731, "250 K": 0.827, "300 K": 0.895, "400 K": 0.98, "500 K": 1.03, "600 K": 1.06}}, "dielectric_response": {"method": "Perturbation theory in r²SCAN+rVV10 by our DFT code, on a shifted 2×2×2 mesh, with the ions' part from the harmonic modes at Γ. One soft mode can dominate that part in a cell.", "known_error": "These weren't themselves checked against measurements. In 356 oxide cells both constants were a median 2% above those of a method in VASP, whose static constant erred by about 25% against measured oxides. That one was 1.6 to 1.8 times too high for five of nine films with much La or Zr, and only 0.4 to 0.6 of the four highest measured constants, those of Nb₂O₅, SrTa₂O₆, LaLuO₃ and a bismuth borate.", "electronic_dielectric_constant": 4.55, "static_dielectric_constant": 22.6, "mean_born_charges_e": {"Hf": 5.06, "O": -2.55, "Zr": 5.17}}, "run_times": ["r²SCAN+rVV10 relaxation, perturbation theory with a field and Allen–Feldman sums in our DFT code (102 atoms): 751 s on 16 vCPUs (AMD EPYC)."]}